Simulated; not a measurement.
{"material": "amorphous SiO₂/largely crystalline HfO₂ with an oxide layer of 50% B and 50% Mo", "family": "dipole layers between amorphous silica and largely crystalline hafnia", "design": {"dopant": "Mo", "codopant": "B", "share": 50}, "added_cations_1e14_per_cm2": {"B": 3.63, "Mo": 3.63}, "method": "Learned potentials made this structure. NEP89 quenched the two films, and PET-MAD relaxed them, and then, with every mass set to 25 u, melted the middle of the stack at 5000 K, held it at 3200 K for 4.5 ps, cooled it to 1400 K in 9 ps and then to 100 K, and relaxed it. r²SCAN at 500 eV (PAW, Γ point, dipole correction) then relaxed it for up to 12 steps, towards 0.12 eV/Å. Atoms tagged 0 stayed where the potentials put them, and those tagged 2 moved as one body. The undoped stacks' and crystalline oxides' values were calculated beforehand in the DFT code, with the same PAW files. A threshold shift is the vacuum step of a blank, which is the same stack with a layer of HfO₂, less this stack's.", "check_against_measurements": "This method missed its check: for six elements, differences between mean shifts were 0.32 V off, where 0.25 was allowed and predicting no change gives 0.44. That supports a large change's direction, and not its size. The other quantities are unchecked. No measured shift was compared for B. No measured shift was compared for Mo.", "limits": "There is no silicon channel, gate metal or fixed charge, and the layer was put at the interface by hand. The potentials have no explicit long-range electrostatics. PET-MAD's energies favour large dipoles more than r²SCAN's do, so it probably exaggerates differences between layers. The slab's free faces can set its gap. The melt's height is fixed by an assumed volume for each oxide, which the added thickness mostly repeats.", "note": "This is one small glass. Its step scatters from glass to glass by 0.6 to 1.2 V, depending on the layer, so only the mean of many is a prediction. A state's shares are as the DFT code divides it among the atoms, and another division would give other shares.", "zero_of_the_shifts": "The blank only adds HfO₂ to HfO₂, which should shift nothing, yet its vacuum step lies 0.26 ± 0.05 V from that of the stack with no layer, for an unknown cause. So the zero of these shifts is unsure by about that much, and those from the blank were mostly more negative than the measured ones. This layer's mean shift is negative from the blank and positive from the stack with no layer, so the calculation doesn't show which way it moves a threshold.", "threshold_shift_of_all_cells_V": {"mean": -0.224, "standard_error": 0.072, "cells": 122, "mean_from_the_stack_with_no_layer": 0.048}, "r2SCAN": {"vacuum_step_hafnia_less_silica_eV": -1.307, "slab_gap_eV": 1.897, "highest_filled_state_shares": {"O": 0.94, "Si": 0.0, "Hf": 0.02, "Mo": 0.01, "B": 0.03}, "lowest_empty_state_shares": {"O": 0.34, "Si": 0.02, "Hf": 0.0, "Mo": 0.63, "B": 0.01}, "threshold_shift_V": 0.339, "largest_force_left_eV_per_angstrom": 0.317, "dopants": {"B": {"effective_coordination_number": 2.96, "oxygen_bond_angstrom": 1.368, "share_of_its_oxygens_on_Si": 0.0, "share_of_its_oxygens_on_Hf": 0.55}, "Mo": {"effective_coordination_number": 3.85, "oxygen_bond_angstrom": 1.796, "share_of_its_oxygens_on_Si": 0.12, "share_of_its_oxygens_on_Hf": 0.41}}, "Si_O_Si_bridges": 47, "oxygens_on_one_Si": 2, "O_O_bonds": 0}, "structure_from_the_learned_potentials": {"cell_angstrom": [10.5, 10.5, 30.0], "elements": "O O O Si O O Si O O Si Si Si O O Si Si O Si O Si O Si Si Si O O Si O Si O O O Si Si O O Si O O Si O O Si O O O O O O O O O O Si O Si Si O O Si O O O O O O O O Si O O O O Hf Hf O O O O O O O O Hf Hf O O Hf O O O Hf O O O O Hf Hf O O O O Hf O Hf O O O Hf O Hf Hf O O O O O Hf Hf Hf O O O Hf Hf O O Hf O Hf O O O Hf O Hf O O O O Hf O Hf O O Mo Mo O O O O O O Mo O O O O O O B O O O B B B O O Mo", "tags": "01101111001111000100001000001101110101111011110100001100111001111000101021211221222121121211111111222211122221221211122112212211122222112112221111111111111111111111111111", "positions_angstrom": [[9.99, 1.163, 5.472], [6.721, 1.336, 10.777], [4.372, 9.094, 13.08], [6.334, 0.602, 7.262], [10.199, 8.27, 9.418], [7.68, 5.411, 12.477], [8.187, 3.973, 11.957], [0.488, 9.414, 11.508], [8.33, 4.993, 7.964], [7.31, 4.896, 9.228], [0.075, 1.554, 9.277], [4.278, 8.512, 9.962], [8.315, 9.61, 10.781], [0.581, 2.602, 10.343], [10.016, 8.405, 7.852], [2.273, 7.023, 7.082], [2.165, 5.665, 6.184], [7.685, 6.757, 11.582], [5.89, 4.426, 8.548], [10.462, 2.546, 6.261], [2.137, 4.033, 8.253], [7.879, 7.685, 6.038], [3.541, 4.014, 11.874], [8.198, 4.75, 6.347], [9.816, 9.944, 7.351], [5.176, 10.099, 6.71], [4.969, 8.501, 6.932], [7.59, 0.715, 6.243], [6.012, 2.109, 11.983], [7.238, 6.316, 10.055], [8.616, 7.689, 7.476], [4.821, 3.095, 11.495], [0.654, 3.842, 11.316], [9.669, 8.706, 10.876], [2.608, 6.528, 8.607], [7.878, 3.857, 10.347], [9.007, 10.452, 6.026], [2.01, 3.548, 12.16], [3.45, 4.908, 10.516], [7.745, 0.404, 9.99], [2.739, 0.272, 11.712], [3.49, 7.952, 6.487], [5.112, 7.742, 12.585], [9.182, 7.378, 11.641], [9.067, 1.227, 9.667], [5.176, 0.997, 12.814], [8.546, 9.016, 5.275], [9.793, 3.9, 12.193], [6.987, 0.029, 8.627], [0.841, 7.789, 7.131], [8.214, 6.169, 5.504], [1.482, 3.083, 5.9], [4.471, 7.355, 11.115], [4.277, 10.366, 12.087], [6.249, 7.796, 6.194], [5.566, 3.624, 7.149], [2.27, 5.17, 9.433], [6.694, 7.823, 12.272], [1.147, 0.349, 9.422], [2.477, 4.132, 6.668], [10.492, 2.224, 7.844], [7.245, 2.88, 12.723], [4.928, 9.854, 10.659], [2.682, 8.867, 9.895], [3.882, 4.563, 13.383], [5.664, 2.043, 7.462], [4.088, 3.887, 6.521], [4.992, 8.235, 8.52], [1.764, 9.984, 10.651], [6.736, 4.058, 6.101], [0.91, 5.154, 10.353], [9.41, 3.754, 5.917], [3.512, 0.397, 22.711], [9.07, 0.344, 20.617], [2.1, 5.654, 23.196], [2.085, 3.971, 19.129], [2.688, 9.205, 20.94], [8.72, 2.155, 24.676], [8.722, 9.151, 24.677], [2.305, 5.653, 21.086], [0.984, 0.404, 22.911], [6.236, 3.906, 22.912], [0.662, 9.155, 24.723], [6.264, 5.755, 19.52], [10.016, 0.404, 24.303], [4.756, 1.668, 17.842], [2.135, 7.218, 19.18], [2.1, 9.154, 23.197], [0.716, 9.524, 17.111], [8.721, 5.656, 24.678], [10.202, 7.584, 18.761], [8.759, 3.797, 20.593], [7.759, 0.327, 19.075], [1.105, 2.058, 14.473], [7.573, 5.667, 21.113], [7.723, 7.177, 19.013], [3.574, 7.319, 20.587], [6.45, 1.93, 18.992], [8.764, 7.398, 22.719], [3.47, 9.152, 24.669], [8.764, 0.4, 22.72], [0.662, 2.155, 24.724], [1.234, 9.215, 19.071], [5.336, 10.42, 19.741], [0.936, 5.648, 19.217], [6.236, 0.406, 22.911], [3.511, 3.901, 22.713], [0.983, 3.904, 22.908], [4.764, 7.404, 24.298], [10.292, 9.049, 20.813], [7.352, 9.155, 23.204], [2.098, 2.155, 23.196], [7.659, 9.056, 20.96], [5.91, 2.154, 24.725], [4.832, 5.57, 20.913], [10.105, 2.222, 20.845], [7.585, 2.07, 21.012], [4.763, 0.403, 24.297], [10.016, 3.904, 24.302], [1.018, 2.152, 19.326], [0.014, 0.383, 19.188], [0.985, 7.403, 22.91], [6.237, 7.406, 22.913], [3.588, 3.98, 20.535], [4.764, 3.904, 24.297], [5.91, 5.654, 24.725], [5.252, 7.649, 19.504], [6.636, 9.097, 18.843], [2.404, 6.511, 14.925], [7.35, 2.155, 23.203], [3.469, 2.152, 24.667], [3.471, 5.655, 24.668], [0.664, 5.653, 24.723], [10.016, 7.403, 24.302], [5.509, 9.649, 17.155], [9.035, 7.468, 20.632], [3.513, 7.4, 22.712], [2.343, 2.228, 21.074], [10.033, 5.587, 20.602], [8.761, 3.902, 22.72], [7.351, 5.655, 23.205], [5.91, 9.156, 24.724], [3.763, 0.65, 20.651], [10.207, 7.792, 15.791], [4.954, 6.783, 13.876], [9.009, 7.35, 17.144], [0.691, 1.073, 15.753], [2.552, 0.714, 19.043], [7.955, 6.178, 16.556], [8.066, 8.836, 17.211], [2.961, 0.39, 16.019], [9.936, 3.575, 18.773], [7.182, 3.916, 19.246], [3.839, 5.664, 14.884], [10.365, 5.429, 17.445], [9.338, 1.289, 15.98], [4.93, 6.126, 16.47], [9.167, 3.567, 16.499], [1.109, 2.011, 17.225], [7.415, 2.105, 17.202], [9.796, 4.183, 17.502], [3.569, 4.34, 16.286], [4.654, 4.796, 18.476], [3.134, 9.124, 18.137], [8.572, 2.298, 16.589], [4.398, 5.041, 17.165], [0.371, 9.009, 15.901], [0.54, 9.856, 14.853], [4.861, 2.422, 20.417], [3.961, 0.057, 17.405]]}, "structure_after_r2SCAN": {"cell_angstrom": [10.5, 10.5, 30.0], "elements": "O O O Si O O Si O O Si Si Si O O Si Si O Si O Si O Si Si Si O O Si O Si O O O Si Si O O Si O O Si O O Si O O O O O O O O O O Si O Si Si O O Si O O O O O O O O Si O O O O Hf Hf O O O O O O O O Hf Hf O O Hf O O O Hf O O O O Hf Hf O O O O Hf O Hf O O O Hf O Hf Hf O O O O O Hf Hf Hf O O O Hf Hf O O Hf O Hf O O O Hf O Hf O O O O Hf O Hf O O Mo Mo O O O O O O Mo O O O O O O B O O O B B B O O Mo", "tags": "01101111001111000100001000001101110101111011110100001100111001111000101021211221222121121211111111222211122221221211122112212211122222112112221111111111111111111111111111", "positions_angstrom": [[9.99, 1.163, 5.472], [6.813, 1.246, 10.834], [4.387, 9.091, 13.087], [6.334, 0.602, 7.262], [10.228, 8.231, 9.407], [7.703, 5.405, 12.48], [8.177, 3.961, 11.95], [0.517, 9.405, 11.467], [8.33, 4.993, 7.964], [7.31, 4.896, 9.228], [0.112, 1.539, 9.268], [4.304, 8.496, 9.975], [8.334, 9.53, 10.736], [0.621, 2.588, 10.334], [10.016, 8.405, 7.852], [2.273, 7.023, 7.082], [2.165, 5.665, 6.184], [7.713, 6.748, 11.588], [5.89, 4.426, 8.548], [10.462, 2.546, 6.261], [2.137, 4.033, 8.253], [7.879, 7.685, 6.038], [3.586, 3.895, 11.676], [8.198, 4.75, 6.347], [9.816, 9.944, 7.351], [5.176, 10.099, 6.71], [4.969, 8.501, 6.932], [7.59, 0.715, 6.243], [6.013, 2.059, 11.935], [7.241, 6.312, 10.065], [8.616, 7.689, 7.476], [4.789, 2.902, 11.256], [0.667, 3.82, 11.318], [9.706, 8.665, 10.869], [2.608, 6.528, 8.607], [7.869, 3.846, 10.339], [9.007, 10.452, 6.026], [2.06, 3.549, 12.134], [3.488, 4.871, 10.404], [7.793, 0.347, 9.976], [2.756, 0.266, 11.696], [3.49, 7.952, 6.487], [5.144, 7.75, 12.604], [9.222, 7.336, 11.634], [9.12, 1.169, 9.672], [5.17, 0.998, 12.822], [8.546, 9.016, 5.275], [9.789, 3.865, 12.171], [6.987, 0.029, 8.627], [0.841, 7.789, 7.131], [8.214, 6.169, 5.504], [1.482, 3.083, 5.9], [4.503, 7.34, 11.136], [4.284, 10.36, 12.091], [6.249, 7.796, 6.194], [5.566, 3.624, 7.149], [2.252, 5.172, 9.409], [6.728, 7.808, 12.307], [1.205, 0.349, 9.391], [2.477, 4.132, 6.668], [10.492, 2.224, 7.844], [7.172, 2.911, 12.697], [4.953, 9.834, 10.676], [2.712, 8.844, 9.902], [4.162, 4.508, 13.078], [5.664, 2.043, 7.462], [4.088, 3.887, 6.521], [4.992, 8.235, 8.52], [1.793, 9.975, 10.628], [6.736, 4.058, 6.101], [0.922, 5.144, 10.364], [9.41, 3.754, 5.917], [2.58, -0.176, 21.873], [8.16, -0.225, 19.786], [1.168, 5.08, 22.358], [1.148, 3.405, 18.303], [1.748, 8.633, 20.09], [7.788, 1.582, 23.838], [7.79, 8.578, 23.839], [1.37, 5.082, 20.248], [0.053, -0.169, 22.073], [5.304, 3.332, 22.073], [-0.269, 8.582, 23.885], [5.342, 5.186, 18.681], [9.084, -0.17, 23.465], [3.903, 1.109, 16.957], [1.304, 6.604, 18.306], [1.169, 8.58, 22.358], [-0.165, 8.986, 16.299], [7.789, 5.082, 23.84], [9.345, 7.02, 17.976], [7.856, 3.228, 19.759], [6.851, -0.237, 18.243], [0.243, 1.469, 13.617], [6.638, 5.122, 20.264], [6.846, 6.569, 18.125], [2.68, 6.747, 19.766], [5.548, 1.38, 18.145], [7.832, 6.825, 21.88], [2.539, 8.578, 23.831], [7.832, -0.174, 21.882], [-0.27, 1.582, 23.886], [0.324, 8.607, 18.256], [4.405, 9.852, 18.846], [0.036, 5.095, 18.421], [5.305, -0.167, 22.072], [2.579, 3.328, 21.875], [0.051, 3.33, 22.07], [3.832, 6.83, 23.46], [9.361, 8.475, 20.021], [6.42, 8.582, 22.366], [1.167, 1.582, 22.358], [6.733, 8.474, 20.106], [4.978, 1.581, 23.886], [3.902, 5.019, 20.095], [9.191, 1.654, 20.003], [6.672, 1.503, 20.176], [3.832, -0.17, 23.458], [9.084, 3.33, 23.464], [0.112, 1.578, 18.48], [-0.847, -0.21, 18.4], [0.054, 6.83, 22.072], [5.305, 6.832, 22.075], [2.677, 3.389, 19.706], [3.832, 3.33, 23.459], [4.979, 5.08, 23.887], [4.38, 7.105, 18.748], [5.736, 8.525, 17.983], [2.271, 6.396, 14.176], [6.419, 1.582, 22.365], [2.537, 1.579, 23.828], [2.539, 5.082, 23.83], [-0.268, 5.08, 23.884], [9.084, 6.83, 23.464], [4.612, 9.035, 16.32], [8.113, 6.897, 19.795], [2.581, 6.826, 21.873], [1.418, 1.639, 20.235], [9.112, 5.01, 19.784], [7.829, 3.329, 21.882], [6.419, 5.081, 22.367], [4.978, 8.583, 23.886], [2.855, 0.08, 19.808], [9.4, 7.193, 15.013], [4.958, 6.791, 13.913], [8.123, 6.756, 16.305], [-0.229, 0.511, 14.901], [1.716, 0.223, 18.163], [7.11, 5.645, 15.567], [7.228, 8.268, 16.383], [2.083, -0.171, 15.203], [9.01, 2.976, 17.926], [6.305, 3.362, 18.408], [3.682, 5.568, 14.484], [9.37, 4.89, 16.676], [8.425, 0.772, 15.069], [4.476, 5.545, 16.355], [8.25, 3.034, 15.653], [0.174, 1.444, 16.37], [6.528, 1.547, 16.362], [8.846, 3.624, 16.688], [2.925, 4.094, 15.532], [3.735, 3.915, 17.873], [2.227, 8.578, 17.328], [7.666, 1.76, 15.72], [3.663, 4.425, 16.628], [-0.509, 8.439, 15.111], [-0.387, 9.28, 14.046], [3.952, 1.819, 19.623], [3.077, -0.503, 16.589]]}, "run_times": ["melt and quench of 2 cells with the learned potential PET-MAD, 64 runs (170 atoms): 2,168 to 5,358 s each on 4 vCPUs (AMD EPYC, Intel Xeon).", "r²SCAN relaxation, 128 runs (170 atoms): 112 to 1,341 s each on 16 vCPUs (AMD EPYC, Intel Xeon).", "HSE06 single point, 4 runs (170 atoms): 652 to 922 s each on 16 vCPUs (AMD EPYC, Intel Xeon)."]}